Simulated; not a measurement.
{"formula": "La3CuGeSe7", "space_group": "P6_3", "property": "relaxed structure and ground state", "method": {"name": "MS2", "program": "VASP 6.6.1", "in_general": "The crystal is relaxed with density functional theory in VASP, a plane-wave PAW code, using MS2, a meta-GGA functional, with spin. DFT starts from a learned potential's guess (PET-MAD or PET-OMat) where that lies near the starting structure, and from the starting structure too where the guess goes far. A few collinear magnetic orders are tried wherever a moment survives, and the relaxation keeps the starting symmetry unless such an order lowers it. All this is at 0 K, for perfectly ordered crystals, without zero-point energy, spin–orbit coupling, a Hubbard U or long-range dispersion forces. VASP gives the energies, forces and stresses, and our own optimiser moves the atoms and the cell, with the stress corrected for the finite cutoff. In our tests, runs on one structure settled in states up to 0.17 eV per atom apart, and volumes were up to 8% too small."}, "values": {"volume_Å3_per_atom": 25.52, "density_g_per_cm3": 5.99, "formation_energy_eV_per_atom": -1.498, "band_gap_eV": 1.62, "least_direct_gap_eV": 1.65, "magnetic_order": "none"}, "structure": {"cell": {"a": 10.724, "c": 6.15}, "sites": [["La", "6c", 0.1285, 0.3548, 0], ["Cu", "2a", 0, 0, 0.0249], ["Ge", "2b", "1/3", "2/3", 0.416], ["Se", "2b", "1/3", "2/3", 0.7938], ["Se", "6c", 0.0912, 0.2519, 0.5145], ["Se", "6c", 0.1021, 0.5817, 0.2629]], "relaxed_in": "MS2", "starting_structure": "a measured one from the Crystallography Open Database", "before_relaxation": {"space_group": "P6_3", "cell": {"a": 10.725, "c": 6.133}, "sites": [["La", "6c", 0.1296, 0.3563, 0], ["Cu", "2a", 0, 0, 0.0308], ["Ge", "2b", "1/3", "2/3", 0.4151], ["Se", "2b", "1/3", "2/3", 0.794], ["Se", "6c", 0.0925, 0.2543, 0.5158], ["Se", "6c", 0.1014, 0.5807, 0.2646]]}}, "measured": ["Measured at an unlisted temperature: a = 10.725 Å and c = 6.133 Å (Journal of Alloys and Compounds 335, 5, 2002; COD 1531982). The relaxed volume is 0.3% larger. In the measured cell, the relaxed fractional coordinates put every atom within 0.03 Å of its measured place."], "notes_on_the_results": {"notes": ["Relaxed La₃CuGeSe₇: space group P6_3, 24 atoms in the primitive cell, 25.52 Å³ per atom, 5.99 g/cm³", "Neighbours: La has 8 Se at 2.97 to 3.31 Å and 1 Cu at 3.34 Å. Cu has 3 Se at 2.37 Å, 2 Cu at 3.08 Å and 3 La at 3.34 Å [CuSe₃ trigonal plane]. Ge has 4 Se (1 at 2.32 and 3 at 2.37 Å) [GeSe₄ tetrahedron, angles 105 to 113°]. Se1 has 1 Ge at 2.32 Å and 3 La at 3.21 Å. Se2 has 1 Cu at 2.37 Å and 4 La at 2.97 to 3.31 Å. Se3 has 1 Ge at 2.37 Å and 3 La (1 at 3.05, 1 at 3.15 and 1 at 3.22 Å). The shortest La–Ge distance is 3.90 Å.", "Formation energy: −1.498 eV per atom, from double hcp La (space group P6_3/mmc), fcc Cu (space group Fm-3m), Ge (space group Fd-3m) and trigonal Se (space group P3_121).", "Magnetism: no moments survive from a start with parallel spins.", "Band gap (MS2): 1.62 eV, indirect, from a point near k = (0, 0, 0.14) to a point near k = (0, 0, 0.33). At their nearest, the two edges' k-points lie 0.19 Å⁻¹ apart. The least direct gap is 1.65 eV, at a point near k = (0, 0, 0.32). Here k is in the reciprocal axes of the conventional cell."]}, "run_times": {"this_calculation": ["The learned potential PET-MAD, first guess at the structure, which DFT may not use (24 atoms): 16 s on 4 vCPUs (Intel Xeon).", "VASP, MS2 single point, 2 runs (24 atoms): 22 min (45 k-points) and 35 min (12 k-points, spin-polarised, light settings) on 16 vCPUs (AMD EPYC).", "The learned potential PET-OMat, finite-difference Hessian to precondition DFT's relaxation (24 atoms): 12 s on 4 vCPUs (AMD EPYC).", "VASP, MS2 relaxation (24 atoms, 12 k-points, 8 steps): 77 min on 16 vCPUs (AMD EPYC).", "VASP, MS2 single point with band energies (24 atoms, 36 k-points, bands at 56 k-points): 67 min on 16 vCPUs (AMD EPYC).", "Together these used 54 vCPU-hours."]}}